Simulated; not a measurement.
{"formula": "V2Mn", "space_group": "Cmcm", "property": "magnetocrystalline anisotropy and orbital moments", "method": {"name": "r²SCAN with spin–orbit coupling, in the projected form, by second variation, summed by tetrahedra", "program": "dft", "known_error": "On 20 ferromagnetic metals in our tests, given their measured structures and orders, it had the measured easy direction for 16 and the anisotropy constant within a factor of two for 10, but another order can reverse its sign. r²SCAN has no unique form for spins that can tilt. On 60 random magnets with small cells, in the DFT code but with smearing, older PAW data and coarser k-meshes, the spin–orbit part in its multicollinear form, which we trust less, differed from the projected form's by a median of 21%, and had the other sign for 6. In the projected form, second variation came within 10% of self-consistent runs for 56 of the 58 of those that had both."}, "notes": ["The anisotropy is for 0 K, and includes the dipolar energy. We haven't tested the orbital moments against measurements.", "The remaining notes are on the crystal's structure and ground state.", "r²SCAN can give a metal moments that are too large, or that the real one lacks, and can choose the wrong order."], "structure": {"cell": {"a": 2.92, "b": 12.689, "c": 4.078}, "sites": [["V", "4c", 0, 0.0818, 0.25], ["V", "4c", 0, 0.7525, 0.25], ["Mn", "4c", 0, 0.4185, 0.25]], "relaxed_in": "r²SCAN", "starting_structure": "a calculated one from the Alexandria database"}, "values": {"anisotropy_constant_MJ_per_m3": 0.016, "anisotropy_energy_meV_per_magnetic_atom": 0.0019, "easy_axis": "b", "hard_axis": "c", "direction_is_clear_of_the_k_point_error": true, "orbital_moments_μB": {"spins along b": {"V1": -0.021, "V2": -0.005, "Mn": 0.011}, "spins along a": {"V1": -0.021, "V2": -0.009, "Mn": 0.012}}}, "ground_state": {"method": "r²SCAN", "program": "dft", "energy_above_hull_meV_per_atom": null, "magnetic_order": "ferrimagnetic", "kind_of_order_is_decided_in_this_method": false}, "notes_on_the_results": {"notes": ["In the calculated order, spins are opposed in all of the Mn–V1 pairs at 2.51 Å and in all at 2.53 Å. An element's sites are numbered as they come in the structure. The real crystal's pattern can be another.", "Spin–orbit coupling is added to the collinear state by second variation. In r²SCAN the spin moments within atomic spheres are V1 1.30, V2 0.30, Mn −1.85 μB. The magnetic atoms are taken to be those of V1 and Mn.", "The easiest direction is b. Spins along a cost 0.0019 meV per magnetic atom more, and along c, the hardest, 0.0259. The barrier between the first two is K = 0.0159 MJ/m³, to within about 0.0035 from the k-points and how they are summed.", "In meV per magnetic atom, the energy along a less that along b is made of +0.0014 from spin–orbit coupling in second variation with smearing, +0.0005 from removing the smearing and +0.0000 from the dipolar fields between the atoms (without a sample's shape). Half the change in each element's spin–orbit energy is V +0.0039, Mn −0.0026. That splits what two elements cause together equally between them, and would add up to the first part if second order were exact.", "Orbital moments are means over a site's atoms, projected on orthogonalised (Löwdin) atomic orbitals, in second variation, and positive where parallel to the atom's spin.", "The dipolar part is summed over the spin density of the run without spin–orbit coupling. It leaves out each atom's field on itself, taking an atom to be all the points that lie nearest to it. With touching spheres as the atoms, it would be +0.0004 meV per magnetic atom, in place of +0.0000.", "In its projected form, r²SCAN sees the spin density only along the direction that is being tested, so a tilt of the spins away from that direction has no exchange field.", "The finest k-mesh has 5,400 points. The directions' energies are summed on it by tetrahedra, which have no smearing but converge more slowly with the k-mesh. The density, the spin and orbital moments and the elements' shares have a Gaussian smearing of 0.1 eV. The PAW data and the cutoff, of 528 eV, are the defaults of the DFT code.", "The remaining notes are on the crystal's structure and ground state.", "The energy above the hull isn't given."]}, "run_times": {"this_property": ["r²SCAN single point (6 atoms, 675 k-points, spin-polarised): 26 s on 4 vCPUs (Intel Xeon).", "NumPy and SciPy, dipolar sum over the spin density: 4 s on 4 vCPUs (Intel Xeon).", "r²SCAN single point with force-theorem magnetic anisotropy, continued from the converged state (6 atoms, 675 k-points, 5,400-point k-mesh for the non-self-consistent bands, spin-polarised): 5.8 min on 4 vCPUs (Intel Xeon).", "Together these used 25 vCPU-minutes."]}}